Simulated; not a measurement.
{"formula": "TaNiGe", "space_group": "P4/nmm", "property": "optical response and colour of a metal", "method": {"name": "r²SCAN", "program": "dft", "known_error": "In our tests on 21 metals, its reflectance near 633 nm missed the measured one by 4 percentage points in the median, but by 19 to 28 in copper, TiN and AuAl₂, and in an earlier test by 38 in VN."}, "notes": ["The spectrum is that of independent particles, without local fields or spin–orbit coupling. The free electrons' damping isn't calculated, but taken as 0.1 eV. The transitions between bands are smeared by 0.1 eV, and their lifetimes, which would smooth peaks and dips, are left out.", "A reflectance is a flat surface's at normal incidence, and the colour is that of its mirror reflection in daylight. They and ε are means over polarisations. The film is free-standing and has that mean ε, and the sunlight is AM1.5G. The sphere is far smaller than the wavelength, and a value for a range is a mean over photon energy.", "These are the figures of the magnetic order that is given, and can change much with that order. The plasma energy and colour can be far off if the moments are false.", "The lowest plasmon is taken as the first energy at which ε₁ rises through zero with an ε₂ under 2, or under 5 if that zero is sharp. The strongest peak of energy loss can lie far higher. Over 8 eV ε₁ often grazes zero, so the plasmon can be many eV wide, and another zero could have counted. Its energy hasn't been tested against measurement."], "caution": "The crystal's structure or ground state is in some doubt; see the notes after the results.", "structure": {"origin_choice": 2, "cell": {"a": 3.601, "c": 6.526}, "sites": [["Ta", "2c", 0.25, 0.25, 0.3603], ["Ni", "2a", 0.75, 0.25, 0], ["Ge", "2c", 0.25, 0.25, 0.7662]], "relaxed_in": "r²SCAN", "starting_structure": "a calculated one from the Alexandria database"}, "values": {"unscreened_plasma_energy_of_free_electrons_eV": 2.94, "least_unscreened_plasma_energy_over_polarisations_eV": 2.79, "polarisation_of_plasmon_and_onset": "along c", "lowest_plasmon_eV": 20.04, "interband_onset_eV": null, "reflectance_percent": {"450 nm": 51, "550 nm": 49, "633 nm": 50, "650 nm": 51}, "permittivity_at_633_nm": {"ε1": 4.7, "ε2": 20}, "interband_ε2": {"0.5 eV": 56, "0.75 eV": 44, "1 eV": 25, "1.25 eV": 23, "1.5 eV": 24, "2 eV": 20, "3 eV": 17, "5 eV": 10}, "colour_CIELAB": {"L*": 76, "a*": 1, "b*": -1, "C*": 1}, "sunlight_absorbed_by_an_opaque_piece_percent": 46, "daylight_through_a_10_nm_film_percent": 23, "width_of_hyperbolic_range_eV": 0.0, "absorption_of_a_small_sphere_in_water_um2_per_um3": {"400 to 700 nm": 12, "700 to 1350 nm": 5.2}, "mean_interband_ε2_from_800_to_2500_nm": 32}, "ground_state": {"method": "r²SCAN", "program": "dft", "energy_above_hull_meV_per_atom": 52, "magnetic_order": "antiferromagnetic"}, "notes_on_the_results": {"notes": ["The free electrons' plasma energy is 2.94 eV (2.8 across c and 3.2 along c). The plasmon is given for light polarised along c, where the crystal conducts best. That polarisation's ε₁ first rises through zero at 1.41 eV, but with an ε₂ of 19 that is too damped to count as a plasmon. The lowest zero that is sharp, or has little loss, is the plasmon at 20.04 eV.", "Up to 8 eV, the mean ε₂ of the transitions between bands has a local peak of 10 at 6.4 eV. For light polarised along c, the ε₂ of the transitions between bands is already over 1 at 0.3 eV, the lowest energy that is looked at, so no onset is given. A clear window, in which it stays under 1 just above the plasmon, is looked for only where the plasmon lies under 5 eV.", "At 633 nm, depending on the polarisation, it reflects 52% across c and 48% along c, a contrast of 3 points by the unrounded values.", "The absorption of a small sphere of it in water has no strong, clear peak between 0.5 and 5 eV, but rises to 44 μm² per μm³ by 5 eV. The sphere's plasmon needs ε₁ near −3.5 and a small ε₂.", "From 0.62 eV to 1.41 eV, ε₁ is negative for one polarisation and positive for another, and that is the widest of several such stretches. But to count as hyperbolic it has to be larger in size than ε₂ in both, and no such range is 0.05 eV wide. Within that stretch it comes nearest at 1.15 eV, where ε is 12 + 24i across c and −10 + 20i along c.", "The remaining notes are on the crystal's structure and ground state.", "The crystal lies 52 meV per atom above another structure of this formula, one from the Materials Project in space group Pnma.", "DFT often gives a metal weak moments that the real one lacks, so this one's may not be real."]}, "run_times": {"this_property": ["r²SCAN single point with independent-particle optics (12 atoms, 512 k-points, 128-point k-mesh for the optics, 184 bands, k·p interpolation between the k-points, spin-polarised): 31 s on 16 vCPUs (AMD EPYC)."]}}